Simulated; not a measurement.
{"formula": "Li3Ni2F7", "space_group": "Cmc2_1", "property": "magnetic ordering temperature, exchange couplings and magnons", "method": {"name": "r²SCAN+U (U = 2.4 eV on Ni) fit to collinear orders' energies, with a classical Monte Carlo", "program": "The DFT code and UppASD 6.0.2", "known_error": "On oxides and fluorides with a U it was mostly too low, and came within a quarter of the measured ordering temperature for 7 of 9 in our first test but only 1 of 11 in a second, where it gave 0.1 to 2 times the measured one, and it was far too high for a ferromagnetic iodide."}, "notes": ["These values belong to the calculated collinear order, which may well not be the real one, and another order would have others.", "The couplings are from the energies of collinear orders, with the relaxed crystal held. 15 runs were made, in cells of up to 48 atoms. The k-meshes have 24 to 48 points.", "The Curie–Weiss temperature is much rougher than an ordering temperature, and can have the wrong sign where couplings compete.", "A coupling's neighbours are the number of such pairs that an atom of its first site has, on average.", "With the same couplings, quantum spins S would have mean-field and Curie–Weiss temperatures (S + 1)/S times as large as these classical ones.", "With a U the couplings and magnons may still be too strong. Classical spins order too low, which can hide that in the temperature.", "The remaining notes are on the crystal's structure and ground state.", "In our tests on five chlorides and bromides, the gap in r²SCAN with a U was up to 1.5 eV too narrow. We have tested no fluoride, whose gap may be several eV too narrow.", "r²SCAN+U can choose the wrong magnetic order, or give one to a crystal that really has none."], "caution": "Some of these results are doubtful; see the notes after them.", "values": {"neel_temperature_K": 35, "mean_field_temperature_K": 64, "curie_weiss_temperature_K": -64, "model_keeps_the_order": true, "magnon_bandwidth_meV": 17, "fastest_magnon_speed_km_per_s": 6.0, "mean_spins_with_what_they_induce_μB": {"Ni": 2.0}, "chief_couplings": [{"pair": "Ni–Ni", "distance_Å": 3.63, "neighbours": 2, "spins": "opposed", "J_meV": -3.5}, {"pair": "Ni–Ni", "distance_Å": 3.66, "neighbours": 2, "spins": "opposed", "J_meV": -3.41}, {"pair": "Ni–Ni", "distance_Å": 3.74, "neighbours": 1, "spins": "opposed", "J_meV": -2.85}]}, "structure": {"cell": {"a": 17.853, "b": 5.11, "c": 5.198}, "sites": [["Li", "4a", 0, 0.2427, 0], ["Li", "8b", 0.2031, 0.2775, 0.0867], ["Ni", "8b", 0.1048, 0.2481, 0.5342], ["F", "4a", 0, 0.1143, 0.622], ["F", "8b", 0.075, 0.4139, 0.2023], ["F", "8b", 0.1373, 0.0832, 0.8609], ["F", "8b", 0.2081, 0.3764, 0.4556]], "relaxed_in": "r²SCAN+U (U = 2.4 eV on Ni)", "starting_structure": "a calculated one from the Alexandria database"}, "ground_state": {"method": "r²SCAN+U", "program": "dft", "energy_above_hull_meV_per_atom": 25, "magnetic_order": "antiferromagnetic"}, "notes_on_the_results": {"notes": ["They are fitted to E = −Σ J e·e over pairs of unit vectors, so a positive J favours parallel spins. There are 8 couplings, out to 5.8 Å, which take in those of longer bonds. Of the couplings, 5 are too small to tell from none, and taken as none. The fit misses the energies by 0.03 meV per spin, where those energies span 17 meV per spin.", "All of one atom's couplings add up to: Ni +16.7 meV. In such a sum each counts as positive where it favours this order. In the model, parallel spins lie 17 meV per spin above this order, with the structure held.", "In the model this order is stable against every small turn, so no spiral, canting or other order lies lower.", "In one direction its order has next to no stiffness, since its layers or chains are hardly coupled or since couplings cancel, and a lone layer or chain of such spins never quite orders. So the Monte Carlo's figure is only an estimate: the temperature at which the order spreads across the finite sample that was simulated, or across one of its layers. Whether and where the real crystal orders would depend on its anisotropy and on quantum fluctuations, which are left out.", "The magnons are from linear spin-wave theory without anisotropy. The long waves' speed in the slowest direction couldn't be settled."]}, "run_times": {"this_property": ["r²SCAN+U single point, 14 runs (spin-polarised): from 7 s (24 atoms, 48 k-points) to 37 s (48 atoms, 24 k-points) on 16 vCPUs, summing to 5.6 min.", "r²SCAN+U single point (24 atoms, 48 k-points, spin-polarised): 42 s on 4 vCPUs (Intel Xeon).", "UppASD, classical Heisenberg Monte Carlo temperature scan with the model's ground state and spin waves (4 spins and 10 couplings per cell, supercells of some thousands of spins): 36 s on 16 vCPUs (Intel Xeon).", "Together these used 1.7 vCPU-hours."]}}